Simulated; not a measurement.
{"formula": "NiCu3", "space_group": "I4/mmm", "property": "electric field gradients and quadrupole couplings", "method": {"name": "r²SCAN", "program": "our DFT code", "known_error": "In our tests on 74 crystals, 83 quadrupole couplings of various elements lay typically 10% from the measured ones, and within 25% four times in five, though small ones can be far off."}, "notes": ["The gradients are for atoms at rest. Vzz is the tensor's principal value of largest size. A coupling is the size of eQVzz/h, for the isotope's tabulated quadrupole moment Q (Stone, IAEA, INDC(NDS)-0833, 2021). A site's number counts its element's sites in the structure's order.", "The gradient at Ni is less sure than the known error says. In our repeats of gradients over 0.3 × 10²¹ V/m² that passed our other checks, our DFT code's and VASP's sizes differed by over a quarter at 17 of 48 sites of Ni and 12 of 44 of Ir, against 4% of all others."], "caution": "Some of these results are doubtful; see the notes after them.", "structure": {"cell": {"a": 3.573, "c": 13.938}, "sites": [["Ni", "4e", 0, 0, 0.1252], ["Cu", "4c", 0, 0.5, 0], ["Cu", "4d", 0, 0.5, 0.25], ["Cu", "4e", 0, 0, 0.3749]], "relaxed_in": "r²SCAN", "starting_structure": "a calculated one from the Alexandria database"}, "values": {"sites": {"Ni": {"Vzz_1e21_V_per_m2": -0.33, "asymmetry": 0.0, "isotope": "61Ni", "quadrupole_coupling_size_MHz": 1.31, "highest_NQR_line_MHz": 0.653}, "Cu1": {"Vzz_1e21_V_per_m2": 1.24, "asymmetry": 0.2, "Vzz_axis": "at right angles to c", "isotope": "63Cu", "quadrupole_coupling_size_MHz": 6.58, "highest_NQR_line_MHz": 3.31}, "Cu2": {"Vzz_1e21_V_per_m2": -0.44, "asymmetry": 0.0, "Vzz_axis": "along c", "isotope": "63Cu", "quadrupole_coupling_size_MHz": 2.35, "highest_NQR_line_MHz": 1.17}, "Cu3": {"Vzz_1e21_V_per_m2": 1.78, "asymmetry": 0.0, "Vzz_axis": "along c", "isotope": "63Cu", "quadrupole_coupling_size_MHz": 9.49, "highest_NQR_line_MHz": 4.75}}}, "ground_state": {"method": "r²SCAN", "program": "our DFT code", "energy_above_hull_meV_per_atom": 24, "magnetic_order": "none"}, "notes_on_the_results": {"notes": ["By Löwdin's projections, Cu1's d orbitals hold 9.78 electrons, and dxy + dx²−y² − (dxz + dyz)/2 − dz² is −0.01, with z along the axis of Vzz; Cu2's d orbitals hold 9.78 electrons, and dxy + dx²−y² − (dxz + dyz)/2 − dz² is +0.01, with z along the axis of Vzz; Cu3's d orbitals hold 9.78 electrons, and dxy + dx²−y² − (dxz + dyz)/2 − dz² is 0.00, with z along the axis of Vzz. These counts move charge from anions to cations, so they compare only between sites with like neighbours, and to about 0.03 electron. A positive imbalance makes Vzz more positive, but uneven p orbitals, which aren't counted, often outweigh it.", "At Ni, a coarser mesh of k-points may change the gradient by up to a quarter, or by 0.04 × 10²¹ V/m² where it is small."]}, "run_times": {"this_property": ["Our DFT code, r²SCAN single point with electric field gradients (8 atoms, 4,608 k-points): 20 s on 16 vCPUs (AMD EPYC).", "Our DFT code, r²SCAN single point with electric field gradients (8 atoms, 2,352 k-points): 31 s on 4 vCPUs (AMD EPYC).", "Our DFT code, r²SCAN single point (8 atoms, 1,125 k-points): 26 s on 4 vCPUs (AMD EPYC).", "Together these used 9.1 vCPU-minutes."]}}